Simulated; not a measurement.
{"subject": "Diffusion of Al in place of Ti, with one Ti vacancy, along the Σ7 (321)[-111] symmetric tilt boundary of TiN (rock salt)", "series": ["Vacancies, alone or with a guest, diffusing along the Σ7 (321)[-111] symmetric tilt boundary of TiN (rock salt), in which the moving element changes", "Diffusion of Al in place of Ti, with one Ti vacancy, along grain boundaries of TiN (rock salt), in which the boundary changes"], "method": "Plane-wave PAW r²SCAN, at a cutoff of 510 eV, with no spin–orbit coupling, zero-point energy, tunnelling or entropy. The periodic cell has 264 sites and one defect, 9.5 Å from its images. Its size is fixed, as are the atoms at its second boundary, 12.9 Å away. The perfect crystal's cell has 128 sites, and meshes that are about as dense. A learned potential proposed the defect's forms and the hops between them, some of several atoms at once, within about 4.5 Å of the boundary. An optimiser of ours then relaxed on r²SCAN's forces the forms that might be lowest, and the forms and saddles of the lowest routes, aiming at 0.03 eV/Å, on 4 k-points and with a Gaussian smearing of 0.25 eV. Those runs had no spin. It passed by those of the host's hops that the potential, corrected by the case's DFT results, put about 0.3 eV or more under their route's top. Hops in which atoms pass from site to site in a ring round the cell were left out. Each relaxed hop was traced from end to end, in steps that move no atom by more than about 1 Å, so a short one may have no points but its ends and its top. No frequencies were calculated. Each energy is a single point on 22 k-points, with a search for lower electronic states, extrapolated from a smearing of 0.15 eV. There the program solves a few k-points and interpolates to the rest, and the search's trials take a coarser mesh. The other methods are such single points on r²SCAN's deciding structures, on 22 k-points, scaled to their own volume of TiN: PBEsol (480 eV, lengths × 0.9931) and RPBE (480 eV, lengths × 1.01). Lengths, charges and moments are r²SCAN's. A route is a chain of hops that carries Al on without end, at least partly along the named direction, and its migration barrier is its highest point over that defect's lowest form. A guest and its vacancy or extra atom travel together, within about half the cell's width, so routes on which they part are left out. Of the host's atoms only Ti was sent from site to site, so forms and routes with antisites weren't sought, though any that turned up count. They could raise or lower the barrier. Each migration barrier counts from the lowest state in its own cell, so where the boundary binds the mover it can have a higher one than the crystal and still carry more.", "known_errors": "In random cases without a gap, a second search, twice as hard and on another potential, changed the easiest direction's value by 0.03 eV on average (2% of the mean value), and by over 0.1 eV in 4 of 32, and the other direction's by 0.02 eV on average (1% of the mean value), and by over 0.1 eV in 3 of 32. In tests, mostly of metals' grain boundaries, a new search in a cell of about twice the area changed the easiest direction's value by 0.15 eV on average (8% of the mean value), and by over 0.1 eV in 7 of 12, and the other direction's by 0.13 eV on average (6% of the mean value), and by over 0.1 eV in 3 of 11. One ordered boundary or interface at 0 K isn't a real one, which is more disordered and has many routes.", "lab_check": "Too few measurements could be compared to pass or fail our migration barriers in conducting compounds. The mean error of r²SCAN was 1.56 eV for 3 loosely measured activation energies of guests in films of TiN (205% of their size, with all of ours too high). Such measurements disagree widely, and a film may have open gaps between its grains.", "clean_boundary": {"method": "r²SCAN", "crystal": "rock salt", "sigma": 7, "disorientation_deg": 38.21, "energy_J_m2": 2.45, "excess_volume_A": 0.44, "work_of_separation_J_m2": 2.92, "roomiest_hole_radius_A": 1.97, "roomiest_hole_radius_in_the_bulk_A": 1.83, "repeat_in_coincidence_cells": 1, "found_by": "A search of 1,508 trials on interatomic potentials, ranked by the learned PET-MAD, varied the grains' slide, the boundary's number of atoms and its repeat, at the crystal's composition. r²SCAN relaxed the lowest candidates, and this is the lowest of those that ended soundly, or the simplest that ties with it. Another form lies within 3% of its energy."}, "in_the_perfect_crystal": [{"defect": "Al in place of Ti, with one Ti vacancy", "searched": {"PET-MAD": {"starts": 20, "forms": 4, "paths": 13}, "r²SCAN": {"forms": 4, "paths": 2}}, "forms": [{"form": "A", "Al": {"neighbours_A": {"N": [1.97, 2.03, 2.06, 2.06, 2.06, 2.06]}, "next_atom_beyond_those_A": 2.99, "Voronoi_volume_A3": 8.5, "from_the_nearest_Ti_site_A": 0.01, "Bader_charge_e": 2.54}, "emptiest_Ti_site_before_it_was_emptied": {"neighbours_A": {"N": [2.12, 2.12, 2.12, 2.12, 2.12, 2.12]}, "next_atom_beyond_those_A": 2.99, "Voronoi_volume_A3": 9.5}, "nearest_atom_to_that_site_now_A": 2.17, "Al_to_that_A": 4.24, "over_the_lowest_form_eV": {"r²SCAN": 0.0}}, {"form": "B", "Al": {"neighbours_A": {"N": [2.0, 2.0, 2.05, 2.05, 2.12, 2.13]}, "next_atom_beyond_those_A": 2.91, "Voronoi_volume_A3": 8.7, "from_the_nearest_Ti_site_A": 0.11, "Bader_charge_e": 2.54}, "emptiest_Ti_site_before_it_was_emptied": {"neighbours_A": {"N": [2.12, 2.12, 2.12, 2.12, 2.12, 2.12]}, "next_atom_beyond_those_A": 2.99, "Voronoi_volume_A3": 9.5}, "nearest_atom_to_that_site_now_A": 2.18, "Al_to_that_A": 2.89, "over_the_lowest_form_eV": {"r²SCAN": 0.23}}], "main_hops": [{"hop": 1, "between_forms": ["B", "B"], "atoms_that_move_A": [["Al", 2.78]], "Al_at_the_top": {"neighbours_A": {"N": [1.75, 1.75]}, "next_atom_beyond_those_A": 2.11, "Voronoi_volume_A3": 10.3, "Bader_charge_e": 2.48}, "top_over_its_two_ends_eV": {"r²SCAN": [2.21, 2.21]}, "top_over_the_lowest_form_eV": {"r²SCAN": 2.44}}, {"hop": 2, "between_forms": ["A", "B"], "atoms_that_move_A": [["Ti", 2.84]], "Ti_at_the_top": {"neighbours_A": {"N": [1.87, 1.87, 2.13, 2.14]}, "next_atom_beyond_those_A": 2.47, "Voronoi_volume_A3": 10.9, "Bader_charge_e": 1.81}, "top_over_its_two_ends_eV": {"r²SCAN": [3.81, 3.58]}, "top_over_the_lowest_form_eV": {"r²SCAN": 3.81}}], "lowest_route_in_any_direction": {"hops_in_a_repeat": 6, "repeat_A": 3.0, "highest_hop": 2, "migration_barrier_eV": {"r²SCAN": 3.81, "PBEsol": 3.94, "RPBE": 3.48}}}], "at_the_boundary": [{"defect": "Al in place of Ti, with one Ti vacancy", "searched": {"PET-MAD": {"starts": 292, "forms": 382, "paths": 974}, "r²SCAN": {"forms": 37, "paths": 8, "further_tops_looked_at": 23}}, "forms": [{"form": "A", "Al": {"height_A": 2.77, "neighbours_A": {"N": [1.91, 2.02, 2.04, 2.09, 2.1, 2.11]}, "next_atom_beyond_those_A": 2.9, "Voronoi_volume_A3": 8.6, "from_the_nearest_Ti_site_A": 0.08, "Bader_charge_e": 2.54}, "emptiest_Ti_site_before_it_was_emptied": {"height_A": 1.23, "neighbours_A": {"N": [2.0, 2.01, 2.02, 2.06]}, "next_atom_beyond_those_A": 2.52, "Voronoi_volume_A3": 10.8}, "nearest_atom_to_that_site_now_A": 2.02, "Al_to_that_A": 4.67, "over_the_lowest_form_eV": {"r²SCAN": 0.0}}, {"form": "B", "Al": {"height_A": 2.6, "neighbours_A": {"N": [1.91, 1.98, 2.0, 2.03, 2.23, 2.25]}, "next_atom_beyond_those_A": 2.83, "Voronoi_volume_A3": 8.8, "from_the_nearest_Ti_site_A": 0.21, "Bader_charge_e": 2.54}, "emptiest_Ti_site_before_it_was_emptied": {"height_A": 1.23, "neighbours_A": {"N": [2.0, 2.01, 2.02, 2.06]}, "next_atom_beyond_those_A": 2.52, "Voronoi_volume_A3": 10.8}, "nearest_atom_to_that_site_now_A": 2.02, "Al_to_that_A": 2.62, "over_the_lowest_form_eV": {"r²SCAN": 0.05}}, {"form": "C", "Al": {"height_A": 0.65, "neighbours_A": {"N": [1.96, 1.96, 1.97, 2.04]}, "next_atom_beyond_those_A": 2.82, "Voronoi_volume_A3": 11.6, "from_the_nearest_Ti_site_A": 0.78, "Bader_charge_e": 2.29}, "emptiest_Ti_site_before_it_was_emptied": {"height_A": 1.23, "neighbours_A": {"N": [2.0, 2.01, 2.02, 2.06]}, "next_atom_beyond_those_A": 2.52, "Voronoi_volume_A3": 10.8}, "nearest_atom_to_that_site_now_A": 2.01, "Al_to_that_A": 3.04, "over_the_lowest_form_eV": {"r²SCAN": 0.52}}, {"form": "D", "Al": {"height_A": 1.28, "neighbours_A": {"N": [1.93, 1.93, 1.94, 1.97]}, "next_atom_beyond_those_A": 2.58, "Voronoi_volume_A3": 10.5, "from_the_nearest_Ti_site_A": 0.14, "Bader_charge_e": 2.24}, "emptiest_Ti_site_before_it_was_emptied": {"height_A": 0.08, "neighbours_A": {"N": [2.13, 2.2, 2.22, 2.24, 2.28]}, "next_atom_beyond_those_A": 2.63, "Voronoi_volume_A3": 11.7}, "nearest_atom_to_that_site_now_A": 2.31, "Al_to_that_A": 3.53, "over_the_lowest_form_eV": {"r²SCAN": 0.78}}, {"form": "E", "Al": {"height_A": 0.74, "neighbours_A": {"N": [1.9, 1.92, 2.02, 2.16]}, "next_atom_beyond_those_A": 2.8, "Voronoi_volume_A3": 11.7, "from_the_nearest_Ti_site_A": 0.8, "Bader_charge_e": 2.2}, "emptiest_Ti_site_before_it_was_emptied": {"height_A": 1.59, "neighbours_A": {"N": [2.02, 2.11, 2.11, 2.14, 2.14, 2.22]}, "next_atom_beyond_those_A": 2.86, "Voronoi_volume_A3": 9.5}, "nearest_atom_to_that_site_now_A": 2.14, "Al_to_that_A": 2.65, "over_the_lowest_form_eV": {"r²SCAN": 1.29}}, {"form": "F", "Al": {"height_A": 0.74, "neighbours_A": {"N": [1.89, 1.94, 1.96, 2.17]}, "next_atom_beyond_those_A": 2.77, "Voronoi_volume_A3": 11.6, "from_the_nearest_Ti_site_A": 0.77, "Bader_charge_e": 2.26}, "emptiest_Ti_site_before_it_was_emptied": {"height_A": 1.29, "neighbours_A": {"N": [2.0, 2.01, 2.13, 2.14, 2.17]}, "next_atom_beyond_those_A": 2.52, "Voronoi_volume_A3": 10.3}, "nearest_atom_to_that_site_now_A": 1.99, "Al_to_that_A": 2.98, "host_atoms_well_off_their_sites": 1, "over_the_lowest_form_eV": {"r²SCAN": 2.06}}], "main_hops": [{"hop": 1, "between_forms": ["C", "D"], "atoms_that_move_A": [["Al", 3.09]], "Al_at_the_top": {"height_A": 0.84, "neighbours_A": {"N": [1.75]}, "next_atom_beyond_those_A": 2.25, "Voronoi_volume_A3": 13.7, "Bader_charge_e": 1.37}, "top_over_its_two_ends_eV": {"r²SCAN": [2.24, 1.97]}, "top_over_the_lowest_form_eV": {"r²SCAN": 2.75}}, {"hop": 2, "between_forms": ["E", "one that isn't listed"], "atoms_that_move_A": [["Ti", 3.02]], "Ti_at_the_top": {"height_A": 1.15, "neighbours_A": {"N": [1.94, 1.99]}, "next_atom_beyond_those_A": 2.46, "Voronoi_volume_A3": 13.0, "Bader_charge_e": 1.38, "moment_muB": 0.38}, "top_over_the_lowest_form_eV": {"r²SCAN": 2.99}}, {"hop": 3, "between_forms": ["F", "E"], "atoms_that_move_A": [["Ti", 2.12]], "Ti_at_the_top": {"height_A": 1.03, "neighbours_A": {"N": [1.85, 1.94, 2.08]}, "next_atom_beyond_those_A": 2.54, "Voronoi_volume_A3": 11.7, "Bader_charge_e": 1.78}, "top_over_its_two_ends_eV": {"r²SCAN": [1.02, 1.79]}, "top_over_the_lowest_form_eV": {"r²SCAN": 3.08}}], "lowest_route_along_[-111]": {"hops_in_a_repeat": 10, "repeat_A": {"[-111]": 2.44, "[1-45]": 4.57}, "highest_hop": 3, "migration_barrier_eV": {"r²SCAN": 3.08, "PBEsol": 3.22, "RPBE": 2.65}}, "lowest_route_along_[1-45]": {"hops_in_a_repeat": 10, "repeat_A": {"[-111]": 2.44, "[1-45]": 4.57}, "highest_hop": 3, "migration_barrier_eV": {"r²SCAN": 3.08, "PBEsol": 3.22, "RPBE": 2.65}}}], "result": {"in the perfect crystal": {"migration_barrier_eV": {"r²SCAN": 3.81, "PBEsol": 3.94, "RPBE": 3.48}}, "along [-111]": {"migration_barrier_eV": {"r²SCAN": 3.08, "PBEsol": 3.22, "RPBE": 2.65}}, "along [1-45]": {"migration_barrier_eV": {"r²SCAN": 3.08, "PBEsol": 3.22, "RPBE": 2.65}}, "segregation_energy_eV_negative_if_bound": {"r²SCAN": -0.87, "PBEsol": -1.0, "RPBE": -0.81}, "easiest_top_over_the_lowest_state_in_the_perfect_crystal_eV": {"r²SCAN": 2.21, "PBEsol": 2.21, "RPBE": 1.84}, "easiest_direction_less_the_perfect_crystal_eV": {"r²SCAN": -0.73, "PBEsol": -0.72, "RPBE": -0.83}, "agreement": "The methods agree on the sign. In r²SCAN, PBEsol and RPBE the migration barrier is lower along the boundary. They span 0.11 eV, or 13% of the largest.", "with_the_segregation_energy_counted": {"about": "That difference plus the segregation energy is the change in the activation energy of the flux that this defect carries, while it's dilute and in equilibrium with the perfect crystal. A strongly bound one soon fills its sites, and then gains less. Another defect may carry more.", "easiest_direction_less_the_perfect_crystal_eV": {"r²SCAN": -1.6, "PBEsol": -1.72, "RPBE": -1.64}, "agreement": "The methods agree on the sign. In r²SCAN, PBEsol and RPBE that flux has a lower activation energy along the boundary. They span 0.12 eV, or 7% of the largest."}, "log10_rates": {"about": "The common logarithm of (kT/h) exp(−E/kT), per second, with that migration barrier as E. The prefactor is assumed, and entropies and correlation are left out, so it may be off by a few powers of ten. It's for a defect that is already there.", "at_100_C": {"easiest direction": {"r²SCAN": -28.7, "PBEsol": -30.6, "RPBE": -22.9, "spread": 7.7}, "perfect crystal": {"r²SCAN": -38.6, "PBEsol": -40.3, "RPBE": -34.1, "spread": 6.2}}, "at_400_C": {"easiest direction": {"r²SCAN": -9.9, "PBEsol": -11.0, "RPBE": -6.7, "spread": 4.3}, "perfect crystal": {"r²SCAN": -15.4, "PBEsol": -16.4, "RPBE": -12.9, "spread": 3.5}}}}, "structures": {"of": "Al in place of Ti, with one Ti vacancy, at the boundary, relaxed in r²SCAN", "cell_A": [[9.7738, -4.5713, 0.0], [2.4435, 9.1426, 0.0], [0.0, 0.0, 25.7566]], "boundary_at_z_A": 12.88, "symbols": "N N N N N N N N N N N N N N N N N N Ti Ti Ti Ti Ti Ti Ti Ti Ti Ti Ti Ti Ti Ti Ti Ti Ti Ti N N N N N N N N N N N N N N N N N N N N N N N N N N N N N N N N N N N N N N N N N N N N N N N N N N N N N N N N N N N N N N N N N N N N N N N N N N N N N N N N N N N N N N N N N N N N N N N N N N N N N N N N N N N N N N N N N N Ti Ti Ti Ti Ti Ti Ti Ti Ti Ti Ti Ti Ti Ti Ti Ti Ti Ti Ti Ti Ti Ti Ti Ti Ti Ti Ti Ti Ti Ti Ti Ti Ti Ti Ti Ti Ti Ti Ti Ti Ti Ti Ti Ti Ti Ti Ti Ti Ti Ti Ti Ti Ti Ti Ti Ti Ti Ti Ti Ti Ti Ti Ti Ti Ti Ti Ti Ti Ti Ti Ti Ti Ti Ti Ti Ti Ti Ti Ti Ti Ti Ti Ti Ti Ti Ti Ti Ti Ti Ti Ti Ti Ti Ti Ti Ti Ti Ti Ti Ti Ti Ti Ti Ti Ti Ti Ti Ti Ti Ti Ti Ti Al", "lowest_form_A": [[-1.25, 2.78, 1.19], [3.69, 4.46, 1.52], [3.72, 4.38, 24.13], [-1.21, 2.72, 24.5], [-1.03, 5.62, 25.43], [1.4, 4.03, 25.71], [6.08, 2.78, 1.19], [11.02, 4.46, 1.52], [11.05, 4.38, 24.13], [6.12, 2.72, 24.5], [6.3, 5.62, 25.43], [8.72, 4.03, 25.71], [3.64, 7.35, 1.19], [8.58, 9.03, 1.52], [8.61, 8.95, 24.13], [3.68, 7.29, 24.5], [3.85, 10.19, 25.43], [6.28, 8.6, 25.71], [2.5, 2.85, 1.23], [0.11, 4.41, 1.47], [0.14, 4.35, 24.16], [2.49, 2.67, 24.47], [2.75, 5.68, 25.68], [2.63, 8.56, 25.68], [9.83, 2.85, 1.23], [7.44, 4.41, 1.47], [7.47, 4.35, 24.16], [9.82, 2.67, 24.47], [10.08, 5.68, 25.68], [9.96, 8.56, 25.68], [7.38, 7.42, 1.23], [5.0, 8.98, 1.47], [5.02, 8.92, 24.16], [7.38, 7.24, 24.47], [7.64, 10.25, 25.68], [7.51, 13.14, 25.68], [1.2, 6.07, 2.17], [1.18, 3.14, 2.73], [-1.24, 4.79, 3.27], [3.64, 6.41, 3.87], [3.63, 3.48, 4.44], [1.19, 5.11, 4.99], [1.18, 2.17, 5.58], [-1.25, 3.8, 6.12], [3.63, 5.43, 6.71], [1.2, 7.07, 7.24], [1.19, 4.13, 7.84], [1.14, 1.21, 8.48], [-1.23, 2.8, 8.97], [3.62, 4.46, 9.55], [1.19, 6.09, 10.07], [1.16, 3.11, 10.69], [-1.28, 4.77, 11.25], [3.67, 6.45, 11.64], [3.54, 3.58, 12.5], [1.04, 5.1, 12.83], [3.67, 6.33, 14.08], [-1.26, 4.68, 14.4], [1.24, 3.08, 15.05], [1.25, 5.96, 15.59], [3.67, 4.34, 16.11], [-1.19, 2.72, 16.72], [-1.19, 5.66, 17.31], [1.25, 4.02, 17.84], [1.26, 6.97, 18.42], [3.7, 5.34, 18.98], [-1.18, 3.71, 19.57], [1.25, 2.08, 20.09], [1.26, 5.01, 20.69], [1.25, 7.95, 21.24], [3.71, 6.32, 21.82], [-1.18, 4.7, 22.4], [1.26, 3.06, 22.93], [1.28, 5.99, 23.51], [8.53, 6.07, 2.16], [8.51, 3.14, 2.73], [6.09, 4.79, 3.27], [10.97, 6.41, 3.87], [10.96, 3.48, 4.43], [8.52, 5.11, 4.99], [8.51, 2.17, 5.57], [6.08, 3.8, 6.12], [10.96, 5.43, 6.71], [8.53, 7.07, 7.24], [8.52, 4.13, 7.83], [8.53, 1.18, 8.38], [6.06, 2.83, 8.96], [10.99, 4.49, 9.54], [8.52, 6.09, 10.05], [8.5, 3.16, 10.64], [6.07, 4.78, 11.26], [11.02, 6.41, 11.57], [10.81, 3.52, 12.57], [8.39, 5.12, 12.83], [11.02, 6.36, 14.04], [6.08, 4.68, 14.39], [8.56, 3.07, 15.02], [8.59, 6.0, 15.6], [11.01, 4.35, 16.12], [6.12, 2.74, 16.73], [6.14, 5.66, 17.29], [8.59, 4.03, 17.85], [8.59, 6.97, 18.42], [11.03, 5.34, 18.97], [6.14, 3.71, 19.56], [8.58, 2.08, 20.11], [8.59, 5.02, 20.69], [8.58, 7.95, 21.24], [11.04, 6.32, 21.82], [6.16, 4.7, 22.4], [8.6, 3.06, 22.93], [8.61, 5.99, 23.51], [6.08, 10.64, 2.17], [6.06, 7.71, 2.73], [3.64, 9.36, 3.27], [8.53, 10.98, 3.87], [8.51, 8.05, 4.43], [6.07, 9.68, 5.0], [6.06, 6.75, 5.57], [3.63, 8.38, 6.13], [8.51, 10.01, 6.71], [6.07, 11.64, 7.27], [6.06, 8.71, 7.84], [6.08, 5.76, 8.38], [3.63, 7.41, 8.96], [8.52, 9.02, 9.54], [6.04, 10.68, 10.14], [6.06, 7.72, 10.64], [3.6, 9.38, 11.28], [8.56, 11.01, 11.62], [8.38, 8.08, 12.54], [5.95, 9.64, 12.82], [8.56, 10.92, 14.06], [3.55, 9.18, 14.37], [6.11, 7.66, 14.99], [6.17, 10.56, 15.6], [8.57, 8.92, 16.14], [3.68, 7.31, 16.72], [3.7, 10.24, 17.25], [6.13, 8.61, 17.83], [6.14, 11.54, 18.4], [8.59, 9.91, 19.0], [3.7, 8.28, 19.55], [6.13, 6.65, 20.1], [6.15, 9.59, 20.68], [6.14, 12.52, 21.24], [8.6, 10.89, 21.82], [3.71, 9.27, 22.4], [6.15, 7.63, 22.93], [6.17, 10.56, 23.51], [-0.12, 1.53, 2.2], [2.42, 7.71, 2.75], [2.38, 4.82, 3.25], [-0.07, 6.4, 3.9], [-0.02, 3.49, 4.39], [-0.03, 0.52, 5.02], [2.42, 6.73, 5.58], [2.42, 3.79, 6.13], [-0.04, 5.43, 6.71], [-0.04, 2.5, 7.23], [2.4, 8.71, 7.84], [2.39, 5.78, 8.41], [2.44, 2.83, 8.97], [-0.02, 4.41, 9.59], [2.44, 7.69, 10.74], [2.32, 4.82, 11.29], [-0.04, 6.47, 11.6], [-0.33, 3.46, 12.76], [-0.19, 0.55, 12.82], [-0.07, 6.27, 14.11], [2.29, 4.66, 14.34], [2.53, 7.55, 15.07], [0.13, 1.46, 15.52], [0.02, 4.35, 16.14], [2.52, 2.68, 16.64], [2.46, 5.62, 17.26], [2.47, 8.62, 17.84], [0.03, 2.41, 18.41], [0.01, 5.35, 19.0], [2.49, 3.7, 19.57], [2.48, 6.64, 20.08], [0.05, 0.44, 20.68], [0.06, 3.37, 21.27], [0.02, 6.31, 21.78], [2.48, 4.74, 22.44], [2.48, 7.63, 22.9], [0.02, 1.45, 23.6], [7.21, 1.53, 2.2], [9.75, 7.71, 2.76], [9.71, 4.82, 3.25], [7.27, 6.41, 3.89], [7.31, 3.49, 4.38], [7.3, 0.52, 5.0], [9.76, 6.73, 5.58], [9.76, 3.8, 6.12], [7.28, 5.44, 6.71], [7.3, 2.5, 7.22], [9.72, 8.72, 7.82], [9.73, 5.77, 8.4], [9.76, 2.82, 8.91], [7.3, 4.41, 9.57], [7.3, 1.52, 10.04], [9.77, 7.68, 10.73], [9.65, 4.8, 11.28], [7.3, 6.47, 11.59], [7.03, 3.46, 12.83], [7.15, 0.57, 12.8], [7.27, 6.29, 14.1], [9.66, 4.74, 14.35], [9.9, 7.6, 15.08], [7.33, 1.42, 15.62], [7.39, 4.33, 16.11], [9.82, 2.71, 16.76], [9.8, 5.64, 17.24], [9.8, 8.62, 17.88], [7.36, 2.41, 18.42], [7.34, 5.35, 18.98], [9.82, 3.72, 19.58], [9.82, 6.64, 20.08], [7.36, 0.44, 20.68], [7.39, 3.37, 21.27], [7.35, 6.3, 21.78], [9.81, 4.74, 22.44], [9.82, 7.63, 22.91], [7.35, 1.45, 23.61], [4.77, 6.1, 2.2], [7.31, 12.28, 2.75], [7.26, 9.4, 3.25], [4.82, 10.98, 3.91], [4.86, 8.06, 4.39], [4.86, 5.1, 5.01], [7.3, 11.3, 5.59], [7.32, 8.37, 6.12], [4.85, 10.01, 6.71], [4.85, 7.08, 7.23], [7.28, 13.28, 7.83], [7.27, 10.35, 8.42], [7.32, 7.41, 8.91], [4.85, 9.0, 9.63], [4.86, 6.1, 10.04], [7.32, 12.28, 10.75], [7.23, 9.35, 11.26], [4.95, 11.07, 11.82], [4.6, 8.1, 12.89], [4.72, 5.18, 12.8], [7.14, 9.36, 14.32], [7.42, 12.15, 15.08], [4.9, 5.99, 15.62], [4.92, 8.94, 16.03], [7.39, 7.32, 16.75], [7.38, 10.2, 17.31], [7.34, 13.18, 17.87], [4.9, 6.99, 18.42], [4.91, 9.92, 18.95], [7.37, 8.28, 19.58], [7.36, 11.21, 20.08], [4.92, 5.01, 20.68], [4.94, 7.94, 21.26], [4.9, 10.88, 21.77], [7.37, 9.3, 22.45], [7.37, 12.2, 22.91], [4.91, 6.02, 23.6], [-0.01, 1.54, 10.11]], "top_of_the_easiest_route_A": [[-1.25, 2.78, 1.19], [3.69, 4.46, 1.52], [3.72, 4.38, 24.13], [-1.21, 2.72, 24.5], [-1.03, 5.62, 25.43], [1.4, 4.03, 25.71], [6.08, 2.78, 1.19], [11.02, 4.46, 1.52], [11.05, 4.38, 24.13], [6.12, 2.72, 24.5], [6.3, 5.62, 25.43], [8.72, 4.03, 25.71], [3.64, 7.35, 1.19], [8.58, 9.03, 1.52], [8.61, 8.95, 24.13], [3.68, 7.29, 24.5], [3.85, 10.19, 25.43], [6.28, 8.6, 25.71], [2.5, 2.85, 1.23], [0.11, 4.41, 1.47], [0.14, 4.35, 24.16], [2.49, 2.67, 24.47], [2.75, 5.68, 25.68], [2.63, 8.56, 25.68], [9.83, 2.85, 1.23], [7.44, 4.41, 1.47], [7.47, 4.35, 24.16], [9.82, 2.67, 24.47], [10.08, 5.68, 25.68], [9.96, 8.56, 25.68], [7.38, 7.42, 1.23], [5.0, 8.98, 1.47], [5.02, 8.92, 24.16], [7.38, 7.24, 24.47], [7.64, 10.25, 25.68], [7.51, 13.14, 25.68], [1.21, 6.07, 2.14], [1.2, 3.13, 2.72], [-1.22, 4.78, 3.25], [3.67, 6.39, 3.84], [3.66, 3.46, 4.42], [1.22, 5.1, 4.97], [1.22, 2.16, 5.55], [-1.21, 3.79, 6.1], [3.69, 5.41, 6.65], [1.25, 7.05, 7.21], [1.25, 4.11, 7.8], [1.26, 1.18, 8.34], [-1.21, 2.81, 8.91], [3.74, 4.41, 9.43], [1.29, 6.12, 9.94], [1.19, 3.1, 10.6], [-1.25, 4.67, 11.28], [3.61, 6.52, 11.62], [3.5, 3.45, 13.32], [0.96, 4.94, 13.0], [3.59, 6.37, 14.08], [-1.37, 4.75, 14.5], [1.18, 3.07, 15.17], [1.15, 6.02, 15.66], [3.62, 4.38, 16.19], [-1.28, 2.75, 16.75], [-1.26, 5.68, 17.34], [1.18, 4.05, 17.89], [1.2, 6.99, 18.46], [3.64, 5.36, 19.0], [-1.23, 3.72, 19.59], [1.21, 2.09, 20.13], [1.23, 5.03, 20.71], [1.22, 7.96, 21.26], [3.69, 6.32, 21.83], [-1.2, 4.7, 22.42], [1.25, 3.06, 22.94], [1.27, 5.99, 23.52], [8.55, 6.07, 2.14], [8.52, 3.13, 2.72], [6.12, 4.78, 3.24], [11.0, 6.4, 3.85], [10.99, 3.46, 4.41], [8.55, 5.1, 4.96], [8.55, 2.15, 5.55], [6.14, 3.78, 6.08], [11.0, 5.42, 6.66], [8.57, 7.05, 7.22], [8.57, 4.11, 7.79], [8.59, 1.17, 8.39], [6.16, 2.78, 8.94], [11.0, 4.42, 9.48], [8.57, 6.05, 10.07], [8.62, 3.12, 10.61], [6.02, 4.72, 11.28], [11.04, 6.42, 11.59], [10.76, 3.4, 13.2], [8.34, 5.06, 12.83], [10.88, 6.26, 14.14], [5.99, 4.72, 14.39], [8.45, 3.09, 15.09], [8.49, 6.02, 15.62], [10.94, 4.36, 16.19], [6.05, 2.77, 16.77], [6.07, 5.69, 17.31], [8.51, 4.06, 17.88], [8.53, 6.99, 18.45], [10.97, 5.35, 19.0], [6.1, 3.73, 19.59], [8.54, 2.09, 20.14], [8.56, 5.03, 20.71], [8.55, 7.96, 21.26], [11.02, 6.32, 21.83], [6.14, 4.7, 22.42], [8.58, 3.06, 22.94], [8.6, 5.99, 23.52], [6.1, 10.64, 2.14], [6.08, 7.7, 2.72], [3.67, 9.35, 3.25], [8.56, 10.96, 3.85], [8.54, 8.04, 4.42], [6.11, 9.67, 4.97], [6.11, 6.73, 5.54], [3.69, 8.36, 6.08], [8.57, 9.98, 6.68], [6.14, 11.61, 7.23], [6.15, 8.67, 7.79], [6.13, 5.73, 8.36], [3.73, 7.37, 8.85], [8.57, 8.99, 9.54], [6.15, 10.66, 10.07], [6.13, 7.7, 10.63], [3.66, 9.34, 11.23], [8.62, 10.97, 11.62], [8.39, 8.07, 13.14], [5.92, 9.69, 12.84], [8.51, 10.94, 14.08], [3.57, 9.28, 14.42], [6.04, 7.67, 15.04], [6.06, 10.59, 15.65], [8.49, 8.95, 16.16], [3.61, 7.32, 16.75], [3.63, 10.25, 17.32], [6.07, 8.62, 17.87], [6.09, 11.56, 18.47], [8.53, 9.93, 19.0], [3.66, 8.3, 19.59], [6.1, 6.66, 20.13], [6.12, 9.6, 20.71], [6.11, 12.54, 21.27], [8.58, 10.9, 21.84], [3.69, 9.27, 22.41], [6.13, 7.63, 22.94], [6.16, 10.56, 23.52], [-0.1, 1.53, 2.18], [2.43, 7.71, 2.74], [2.4, 4.82, 3.23], [-0.03, 6.39, 3.87], [0.01, 3.48, 4.38], [0.01, 0.51, 4.97], [2.47, 6.71, 5.54], [2.46, 3.77, 6.1], [0.01, 5.44, 6.69], [0.01, 2.5, 7.22], [2.44, 8.68, 7.73], [2.5, 5.7, 8.36], [2.5, 2.86, 8.98], [0.07, 4.43, 9.5], [-0.02, 1.45, 9.96], [2.66, 7.79, 10.42], [1.08, 6.38, 11.85], [-0.22, 0.63, 12.88], [-0.14, 6.36, 14.18], [2.26, 4.69, 14.47], [2.4, 7.64, 14.99], [-0.06, 1.47, 15.64], [-0.07, 4.33, 16.16], [2.44, 2.75, 16.83], [2.38, 5.7, 17.3], [2.42, 8.63, 17.89], [-0.02, 2.42, 18.48], [-0.04, 5.35, 19.01], [2.45, 3.73, 19.6], [2.44, 6.66, 20.11], [0.0, 0.45, 20.7], [0.02, 3.38, 21.29], [-0.02, 6.32, 21.79], [2.47, 4.74, 22.46], [2.47, 7.63, 22.92], [0.02, 1.45, 23.61], [7.22, 1.53, 2.19], [9.76, 7.71, 2.74], [9.72, 4.82, 3.24], [7.31, 6.39, 3.87], [7.33, 3.48, 4.38], [7.35, 0.51, 4.99], [9.79, 6.71, 5.55], [9.79, 3.78, 6.07], [7.34, 5.42, 6.65], [7.35, 2.47, 7.25], [9.79, 8.69, 7.81], [9.79, 5.71, 8.39], [9.83, 2.82, 8.94], [7.36, 4.43, 9.5], [7.5, 1.53, 10.14], [9.86, 7.62, 10.55], [9.64, 4.75, 11.28], [7.24, 6.31, 11.57], [6.92, 3.49, 12.87], [7.17, 0.54, 12.88], [7.25, 6.4, 14.1], [9.6, 4.7, 14.38], [9.77, 7.64, 14.95], [7.24, 1.46, 15.69], [7.27, 4.34, 16.13], [9.75, 2.76, 16.82], [9.72, 5.69, 17.28], [9.74, 8.62, 17.88], [7.3, 2.43, 18.49], [7.29, 5.36, 18.99], [9.78, 3.73, 19.59], [9.76, 6.66, 20.1], [7.33, 0.45, 20.71], [7.35, 3.38, 21.29], [7.32, 6.32, 21.79], [9.8, 4.74, 22.46], [9.8, 7.63, 22.92], [7.35, 1.45, 23.62], [4.78, 6.1, 2.18], [7.32, 12.28, 2.74], [7.28, 9.39, 3.25], [4.86, 10.96, 3.88], [4.9, 8.05, 4.37], [4.89, 5.08, 4.97], [7.37, 11.28, 5.54], [7.36, 8.37, 6.09], [4.89, 10.0, 6.67], [4.91, 7.05, 7.22], [7.37, 13.26, 7.75], [7.36, 10.28, 8.41], [7.37, 7.35, 8.92], [4.99, 8.99, 9.51], [4.82, 6.02, 10.07], [7.46, 12.22, 10.53], [7.22, 9.38, 11.32], [4.81, 10.93, 11.57], [4.53, 8.05, 12.85], [4.54, 5.12, 12.84], [4.81, 10.98, 14.13], [7.18, 9.32, 14.38], [7.28, 12.21, 14.96], [4.83, 6.02, 15.63], [4.83, 8.91, 16.12], [7.32, 7.34, 16.79], [7.28, 10.27, 17.3], [7.3, 13.2, 17.88], [4.86, 6.99, 18.47], [4.86, 9.92, 19.0], [7.33, 8.29, 19.59], [7.32, 11.23, 20.1], [4.89, 5.03, 20.71], [4.91, 7.95, 21.29], [4.87, 10.89, 21.79], [7.36, 9.31, 22.46], [7.36, 12.2, 22.92], [4.9, 6.02, 23.61], [0.07, 3.48, 12.14]]}, "run_times": ["search for forms and paths on the learned potential PET-MAD (263 atoms): 12,200 s on 16 vCPUs (AMD EPYC).", "r²SCAN relaxations of forms, paths and saddles in the DFT code, 16 runs (263 atoms): 20 to 219 s each on one H100.", "force constants on the learned potential PET-MAD, from which DFT's optimiser starts, 13 runs (263 atoms): 68 to 781 s each on 8 vCPUs (AMD EPYC, Intel Xeon).", "search for forms and paths on the learned potential PET-MAD, 15 runs (127 to 263 atoms): 4 to 744 s each on 8 vCPUs (AMD EPYC, Intel Xeon).", "r²SCAN single point, with a search for lower electronic states, in the DFT code, 10 runs (263 to 264 atoms): 83 to 166 s each on one H100.", "PBEsol stresses of the perfect crystal, for its lattice, in the DFT code (2 atoms): 5 s on 16 vCPUs (AMD EPYC).", "PBEsol single point, with a search for lower electronic states, in the DFT code, 4 runs (263 to 264 atoms): 37 to 49 s each on one H100.", "RPBE stresses of the perfect crystal, for its lattice, in the DFT code (2 atoms): 5 s on 16 vCPUs (AMD EPYC).", "RPBE single point, with a search for lower electronic states, in the DFT code, 4 runs (263 to 264 atoms): 37 to 49 s each on one H100.", "r²SCAN relaxations of forms, paths and saddles in the DFT code, 4 runs (127 atoms): 228 to 724 s each on 8 vCPUs (AMD EPYC).", "r²SCAN single point, with a search for lower electronic states, in the DFT code, 4 runs (127 atoms): 30 to 41 s each on one H200.", "PBEsol single point, with a search for lower electronic states, in the DFT code, 2 runs (127 atoms): 25 to 30 s each on one H200.", "RPBE single point, with a search for lower electronic states, in the DFT code, 2 runs (127 atoms): 19 to 24 s each on one H200.", "r²SCAN single point, with a search for lower electronic states, in the DFT code (128 atoms): 316 s on 16 vCPUs (AMD EPYC).", "PBEsol single point, with a search for lower electronic states, in the DFT code (128 atoms): 151 s on 16 vCPUs (AMD EPYC).", "RPBE single point, with a search for lower electronic states, in the DFT code (128 atoms): 141 s on 16 vCPUs (AMD EPYC)."]}